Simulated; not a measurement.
{"formula": "NaLi3(NH2)4", "space_group": "I-4", "property": "lattice thermal conductivity", "of": {"temperature_K": 600}, "method": {"name": "the phonons' Boltzmann equation with three-phonon, four-phonon and isotope scattering, and wave-like tunnelling between branches, on forces from r²SCAN", "program": "The DFT code, phono3py 4.13 and FourPhonon 1.3, with our own scripts for the force constants", "known_error": "In our tests near 300 K, some in PBEsol, crystals that were too anharmonic for this method or had imaginary modes came out at 0.3 to 4 times the measured value."}, "notes": ["The crystal is taken as perfectly ordered, and any mixing of its elements on one kind of site, as in a solid solution, would usually lower the conductivity, and greatly if their masses differ widely.", "An element's sites are numbered in the order in which the structure lists them.", "Wavevectors q are in the reciprocal axes of the conventional cell.", "The remaining notes are on the crystal's structure and ground state.", "The gap in r²SCAN is typically 20 to 30% too narrow, by our tests."], "caution": "Some of these results are doubtful; see the notes after them.", "structure": {"cell": {"a": 4.993, "c": 11.474}, "sites": [["Na", "2a", 0, 0, 0], ["Li", "2c", 0, 0.5, 0.25], ["Li", "4e", 0, 0, 0.2386], ["N", "8g", 0.2322, 0.2584, 0.3519], ["H", "8g", 0.0771, 0.6767, 0.6383], ["H", "8g", 0.0958, 0.2566, 0.4184]], "relaxed_in": "r²SCAN", "starting_structure": "a calculated one from the Materials Project"}, "values": {"conductivity_W_per_m_K": null}, "ground_state": {"method": "r²SCAN", "program": "dft", "energy_above_hull_meV_per_atom": 0, "magnetic_order": "none"}, "notes_on_the_results": {"notes": ["The conductivity isn't settled, since in displacements as large as thermal motion's at 600 K the cubic forces are 32.2% of the harmonic ones, and we trust force constants of the lattice at rest only up to 30%. The fitted force constants give no imaginary phonon.", "Its phonons' widths are on average 99.5% of their frequencies, counting none as over 100%, where we trust this perturbation theory only up to 8%. Without four-phonon scattering, whose calculated rates are unsure once they are so high, the mean width would be 13.7%. The solution itself came to 2.81 W/(m K), as a mean over directions. That and the figures below may be far off, and count as no values. In our tests, crystals that were too anharmonic mostly came out at 0.4 to 0.9 times their measured conductivities, but CuI at 4 times. The force constants were fitted to the forces in 86 randomly displaced supercells, with Born charges found by perturbation theory with r²SCAN.", "By direction, the solution came to 3.05 W/(m K) in the plane of a and b, and 2.34 along c.", "The heat capacity is 3.37 MJ/(m³ K). In displacements as large as classical thermal motion's, the cubic forces are 32% of the harmonic ones. The strongest bonds set that figure, which says little of a loosely held atom. Over all the modes, most of which carry little heat, the phonons' widths are on average 99.5% of their frequencies, and would be 13.7% without four-phonon scattering. Four-phonon collisions make 97% of the scattering of those that carry the heat.", "Half of the heat is carried by phonons below 47 cm⁻¹, and nine tenths below 128, in a spectrum that reaches 3487 and whose widest gap runs from 1582 to 3401. Half is carried by free paths of over 0.14 nm, in modes that hold 0.26% of the heat capacity. Half is carried by phonons that are faster than 3.1 km/s, and half by those that live longer than 0.04 ps. These medians follow whichever modes still carry the heat, so more scattering can raise them.", "By frequency, in steps of 50 cm⁻¹ from zero, the shares of the heat are 52, 37, 2, 1, 2, 1, 0 and 1%, with 5% above 400. By branch, counted from the lowest at each wavevector, the first 6 carry 31, 33, 25, 1, 0 and 0%, and the other 42 together 9%.", "These are the 8 modes with the largest shares of the heat on this mesh of 486 wavevectors, each with its number of equivalent wavevectors, its frequency, speed and lifetime, and their joint share: branch 3 at q = (1/9, 0, 0), ×4, 42 cm⁻¹, 5.4 km/s, 0.12 ps, 9.9%; branch 2 at q = (1/9, 0, 0), ×4, 30 cm⁻¹, 3.9 km/s, 0.21 ps, 9.6%; branch 1 at q = (1/9, 0, 0), ×4, 15 cm⁻¹, 2.3 km/s, 0.49 ps, 7.8%; branch 3 at q = (0, 0, 1/3), ×2, 55 cm⁻¹, 5.5 km/s, 0.11 ps, 7.1%; branch 1 at q = (1/9, 1/9, 0), ×4, 22 cm⁻¹, 2.5 km/s, 0.28 ps, 4.8%; branch 2 at q = (1/9, 1/9, 0), ×4, 35 cm⁻¹, 3.0 km/s, 0.18 ps, 4.3%; branch 1 at q = (1/9, 0, 1/3), ×8, 36 cm⁻¹, 3.5 km/s, 0.04 ps, 2.9%; branch 3 at q = (1/9, 0, 1/3), ×8, 60 cm⁻¹, 4.5 km/s, 0.02 ps, 2.9%. The modes nearest Γ also stand for the longer waves that the mesh misses, so their shares, and those of the lowest frequencies, depend on the mesh. The four-phonon rates are sampled at random, so the lifetime and share of a mode that is scattered mostly that way can be far off.", "It would be 29% higher without four-phonon scattering, the same with one isotope of each element, and the same by relaxation times. Tunnelling between modes gives 100% of it, or 2.8 W/(m K), which is left out of the shares of the heat above. In grains of 100 nm, whose walls scatter every phonon, it is 2.81 W/(m K), or 100% as much. That includes 2.8 W/(m K) of tunnelling, which was calculated again with the walls' scattering added to the modes' widths. Of the heat in those grains, tunnelling aside, half is carried below 47 cm⁻¹ and nine tenths below 130, and the lowest three branches carry 89%. With tunnelling, the conductivity within such a grain is 3.05 W/(m K) along a, 3.05 along b and 2.34 along c. Tunnelling isn't calculated again for the mean values without four-phonon scattering and with one isotope of each element, but is held at 2.8 W/(m K).", "By the fitted force constants, the lowest optical mode at Γ is 97 cm⁻¹, with 38% of its kinetic energy on H (24% on H1 and 14% on H2), 36% on N and 17% on Na; and the lowest mode of the waves that double the cell, at the zone-boundary point q = (0, 0, 1), is 39 cm⁻¹, moving the atoms mostly perpendicular to c, with 50% of its kinetic energy on N, 22% on Li (17% on Li2) and 18% on Na. Under 40 cm⁻¹ the fit can be off by tens of cm⁻¹, and can hide a weak instability. A mode can be low because its atoms are heavy, so these shares needn't show which atom is held most loosely.", "At 600 K its phonons are strongly damped. Heat then also shifts their frequencies, which is left out, and can change the value by a third or more. The widths and the four-phonon share may be too high, and the conductivity too low, since the crystal has stiff bonds, with phonons up to 3487 cm⁻¹, and where such bonds swing, as in a molecular ion, this method can overstate four-phonon scattering. Hydrogen's zero-point motion is large, and its effect on the force constants is left out. In our test, r²SCAN gave LiH 1.5 times its measured conductivity, and NaH 3 times a pressed pellet's.", "In its harmonic spectrum, by frozen waves, a mode at Γ or on the zone's boundary is too soft, beside the calculation's noise, to be sure of its frequency or that it's real."]}, "run_times": {"this_property": ["Drawing of randomly displaced supercells: 2 s on 4 vCPUs (Intel Xeon).", "r²SCAN single point, 54 runs: from 5 s (64 atoms, 2×2×2 k-mesh) to 9 s (80 atoms, 12 k-points) on 16 vCPUs (AMD EPYC), summing to 6.0 min.", "r²SCAN single point, 36 runs: from 7 s (48 atoms, 2×2×2 k-mesh) to 13 s (80 atoms, 4 k-points) on 4 vCPUs (AMD EPYC), summing to 5.9 min.", "r²SCAN DFPT permittivity and Born charges with their ground state (16 atoms, 75 k-points, further k-points of its own for the field's response): 8 s on 16 vCPUs (AMD EPYC).", "phono3py and FourPhonon, phonon Boltzmann transport with three-phonon scattering and randomly sampled four-phonon processes, after a fit of force constants to given forces (16 atoms, 486 three-phonon q-points): 5.2 min on 16 vCPUs (AMD EPYC).", "Together these used 3.4 vCPU-hours."]}}